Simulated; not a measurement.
{"formula": "ScNi9Al2", "space_group": "P4/mmm", "property": "relaxed structure and formation energy", "method": {"name": "r²SCAN", "program": "dft", "known_error": "On magnetic metals in our tests, it missed measured formation enthalpies by 0.08 eV per atom and volumes by 2% on average. Its competing phases and elements may have used any of our builds. Put on one zero, their energies agreed within 0.13 meV per atom in nine of ten, but about one magnetic run in fifty ended in another state."}, "notes": ["A learned potential took the relaxation's first steps, and DFT finished it. No distortion of lower symmetry was looked for, except any that an order of spins or orbitals brings, so the crystal may be unstable against one.", "The hull is built from a list of measured and predicted phases of these elements, in the same method. Most of those were relaxed by a learned potential and then loosely by DFT, which in a few left the potential's cell as it was.", "In our tests the cohesive energies of 22 transition metals missed by 0.4 eV per atom on average, and a compound carries its elements' errors in proportion.", "The states at the Fermi level are averaged over about 0.1 eV.", "A label such as Ni1 counts that element's sites, in the structure's order.", "The formation energy is relative to hcp Sc (ferromagnetic in r²SCAN, unlike the real metal; the moments lower that metal by about 40 meV per Sc atom), ferromagnetic fcc Ni and fcc Al.", "Our list of phases has no other structure of this formula, so none was compared."], "caution": "Some of these results are doubtful; see the notes after them.", "structure": {"cell": {"a": 3.591, "c": 10.629}, "sites": [["Sc", "1a", 0, 0, 0], ["Ni", "1c", 0.5, 0.5, 0], ["Ni", "2e", 0, 0.5, 0.5], ["Ni", "2h", 0.5, 0.5, 0.3384], ["Ni", "4i", 0, 0.5, 0.1784], ["Al", "2g", 0, 0, 0.3388]], "relaxed_in": "r²SCAN", "before_relaxation": {"source": "a calculated one from the Alexandria database", "space_group": "P4/mmm", "cell": {"a": 3.63, "c": 10.741}, "sites": [["Sc", "1a", 0, 0, 0], ["Ni", "1c", 0.5, 0.5, 0], ["Ni", "2e", 0, 0.5, 0.5], ["Ni", "2h", 0.5, 0.5, 0.3376], ["Ni", "4i", 0, 0.5, 0.1784], ["Al", "2g", 0, 0, 0.3387]]}}, "values": {"formation_energy_eV_per_atom": -0.404, "energy_above_hull_meV_per_atom": 12, "cohesive_energy_eV_per_atom": 4.83, "band_gap_eV": 0.0, "states_at_fermi_level_per_eV_per_atom": 0.59, "unenhanced_sommerfeld_coefficient_mJ_per_K2_per_mol_of_atoms": 1.4, "density_g_per_cm3": 7.6, "volume_Å3_per_atom": 11.43, "magnetic_order": "ferromagnetic", "kind_of_order_is_decided_in_this_method": true, "net_moment_μB_per_formula_unit": 2.32, "dimensions_of_bonding": 3, "is_polar": false, "nearest_neighbours_Å": {"Ni–Ni": 2.47, "Ni–Al": 2.48, "Sc–Ni": 2.54}, "neighbours": {"Sc": "12 Ni (4 at 2.54 and 8 at 2.61 Å) [cuboctahedron]", "Ni1": "4 Sc at 2.54 Å and 8 Ni at 2.61 Å [cuboctahedron]", "Ni2": "4 Al at 2.48 Å and 8 Ni (4 at 2.49 and 4 at 2.54 Å) [cuboctahedron]", "Ni3": "8 Ni (4 at 2.47 and 4 at 2.49 Å) and 4 Al at 2.54 Å [cuboctahedron]", "Ni4": "8 Ni (2 at 2.47, 4 at 2.54 and 2 at 2.61 Å), 2 Al at 2.48 Å and 2 Sc at 2.61 Å [cuboctahedron]", "Al": "12 Ni (8 at 2.48 and 4 at 2.54 Å) [cuboctahedron]"}, "shortest_distances_of_other_pairs_Å": {"Al–Al": 3.43, "Sc–Sc": 3.59, "Sc–Al": 3.6}, "lowest_mixture_of_other_formulas": [{"formula": "Ni3Al", "space_group": "Pm-3m", "share_of_atoms": 0.667, "formation_energy_eV_per_atom": -0.424, "structure_is_from": "the Materials Project"}, {"formula": "ScNi3", "space_group": "R-3m", "share_of_atoms": 0.333, "formation_energy_eV_per_atom": -0.401, "structure_is_by_analogy": true}], "energy_above_that_mixture_meV_per_atom": 12}, "notes_on_the_results": {"notes": ["The relaxed crystal is itself among the listed phases, one from Alexandria.", "DFT often gives a metal weak moments that the real one lacks, so this one's may not be real."]}, "run_times": {"relaxation_and_ground_state": ["The learned potential PET-OMat, first guess at the structure, which DFT may not use (12 atoms): 7 s on 4 vCPUs (Intel Xeon).", "r²SCAN single point, 11 runs (12 atoms): from 10 s (256 k-points, light settings) to 59 s (256 k-points, spin-polarised, light settings) on 4 vCPUs (AMD EPYC), summing to 4.1 min.", "r²SCAN single point, 3 runs (spin-polarised): from 18 s (12 atoms, 600 k-points) to 57 s (24 atoms, 128 k-points, light settings) on 16 vCPUs, summing to 96 s.", "r²SCAN relaxation (12 atoms, 300 k-points, spin-polarised, 6 steps): 16 s on 16 vCPUs (AMD EPYC).", "r²SCAN single point, 7 runs (24 atoms, 128 k-points, spin-polarised, light settings): 69 s to 3.0 min each on 16 vCPUs (AMD EPYC), summing to 16 min.", "r²SCAN single point with band energies (12 atoms, 600 k-points, bands at 164 k-points, spin-polarised): 24 s on 16 vCPUs (AMD EPYC).", "Together these used 5.2 vCPU-hours."]}}